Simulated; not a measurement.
{"formula": "Sr2Bi2O2S3", "space_group": "C2/m", "property": "point defect", "of": {"defect": "O vacancy"}, "method": {"name": "HSE06 supercell at one k-point, with the atoms held where r²SCAN left them after a search in PBEsol, and corrected for its size", "program": "VASP 6.6.1, with our DFT code for the band gap and the permittivities, and pydefect 0.10.1 for the correction", "known_error": "Seven anion vacancies' levels were 0.5 eV from measured ones on average."}, "notes": ["Charges from +2 to −2 were calculated, in a supercell of 54 atoms whose images lie 10.0 Å apart. There, at one mean-value k-point, away from Γ, VASP relaxed ten defect structures with PBEsol, and then, with r²SCAN, the best at each charge that the defect held. A relaxation stops, often at its first step in the second functional, once it is predicted to gain under 4 meV more in the first or 8 meV in the second, and that gain is counted. One that runs out of steps may have up to 50 meV left. The size correction (after Kumagai and Oba) uses a static permittivity of 12 to 109 by axis.", "The remaining notes are on the crystal's structure and ground state.", "Without spin–orbit coupling, the gap in r²SCAN of a compound of Pb, Bi or Po can be far wider than the real one, as it is in PbTe and Bi₂Te₃.", "With spin–orbit coupling a gap in r²SCAN is usually too narrow, so it needn't be nearer the real one than the gap without."], "structure": {"cell": {"a": 13.143, "b": 3.981, "c": 9.514, "beta": 124.19}, "sites": [["Sr", "4i", 0.0981, 0, 0.3913], ["Bi", "4i", 0.3079, 0, 0.8642], ["O", "4i", 0.313, 0, 0.6509], ["S", "2a", 0, 0, 0], ["S", "4i", 0.3705, 0, 0.2865]], "relaxed_in": "r²SCAN", "starting_structure": "a calculated one, made by putting other elements into a structure from the Materials Project or the Crystallography Open Database and relaxing it with the learned potential PET-OMat"}, "values": {"host_band_gap_eV": 2.08, "stable_charges": [2, 0], "transition_levels": [{"charges": "+2/0", "above_valence_band_eV": 1.01, "below_conduction_band_eV": 1.07}]}, "ground_state": {"method": "r²SCAN", "program": "our DFT code", "energy_above_hull_meV_per_atom": 0, "magnetic_order": "none"}, "notes_on_the_results": {"notes": ["VASP then ran HSE06 on three of the defect's structures and on the perfect cell, with the atoms held. Those are the states that were stable in r²SCAN or might become so, and the hybrid hasn't tested any other charge. The valence-band top is the perfect cell's highest level, moved by r²SCAN's step from its k-point to the true top, and the gap of 2.1 eV is HSE06's by our DFT code. These values leave out spin–orbit coupling, which narrows the ground state's gap by 0.47 eV.", "As the Fermi level rises through the gap, the defect's charge goes from +2 to 0. (+2/0) lies 1.01 eV above the valence-band top and 1.07 eV below the conduction-band bottom. It takes more than one electron at once (negative U), and there the charge +1 lies 0.17 eV higher. No negative state was found to be stable in the gap.", "Counting from the valence-band top, the study from r²SCAN's energies, in the same gap, has (+2/0) at 0.97 eV.", "At a charge of +2, its nearest Bi (at first 2.07 Å away) moves about 0.4 Å outwards, and its 3 nearest Sr (at first 2.45 to 2.50 Å away) move about 0.25 Å outwards. At a charge of 0, its nearest Bi (at first 2.07 Å away) moves about 0.15 Å inwards, and its 3 nearest Sr (at first 2.45 to 2.50 Å away) move about 0.1 Å outwards."]}, "run_times": {"this_property": ["Our DFT code, r²SCAN single point (9 atoms, 48 k-points): 7 s on 4 vCPUs (AMD EPYC).", "Our DFT code, HSE06 single point with band energies (9 atoms, 54 k-points, bands at 4 k-points): 1.7 min on 16 vCPUs (Intel Xeon).", "Our DFT code, r²SCAN single point with band energies (9 atoms, 108 k-points, bands at 4 k-points): 9 s on 4 vCPUs (Intel Xeon 6975P-C).", "Our DFT code, r²SCAN DFPT Γ-point phonons, permittivity and Born charges with their ground state (9 atoms, 81 k-points, further k-points of its own for the field's response): 54 s on 16 vCPUs (AMD EPYC).", "Our DFT code, r²SCAN DFPT Γ-point phonons with their ground state (9 atoms, 300 k-points): 41 s on 16 vCPUs (AMD EPYC).", "pydefect, finite-size charge corrections, 12 runs: 2 to 3 s each on 4 vCPUs (AMD EPYC), summing to 30 s.", "Its runs, timed or not, include those on the perfect crystal, and the semilocal search for the defect's structures."]}}